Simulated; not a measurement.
{"material": "AlN with Mg on 25% of the cation sites and Ta on 12.5% of the cation sites, as a (0001) film at -1% biaxial strain", "series": ["AlN with 2n Mg on cation sites and n Ta on cation sites, in a cell of 48 formula units, as a film at -1% strain: the number n changes", "AlN with 12 Mg on cation sites and 6 Ta on cation sites, in a cell of 48 formula units, as a film: the strain changes"], "method": "Plane-wave PAW DFT in our DFT code, with static nuclei, in a neutral periodic cell of 48 formula units, Al30Mg12Ta6N48. Structures were searched with the learned potential PET-MAD, which also proposed the steps, and relaxed on r²SCAN+rVV10's forces at the k-point (¼, ¼, ¼). Values in r²SCAN, PBEsol and LDA are each relaxed again in that functional, on its own lattice, and HSE06's are single points on the r²SCAN+rVV10 structures. Energies, gaps and charges are taken on four k-points that include Γ, after a search for lower electronic states, which also tries spin in the main method, and in the others if the gap is narrow. A gap is between the last filled and the first empty level there, a defect's included. The smooth cutoff is centred at 570 eV, or 510 eV in HSE06. The film is a bulk cell with no surfaces, whose plane is held at this strain from the same composition's stress-free wurtzite phase (positive is tensile). Its height is free. The cations are in one fixed quasi-random arrangement. Coordinations are Hoppe's effective ones, with their weighted bond lengths. The dopants' and vacancies' sites aren't searched again in the reversed state, so it can differ in energy. Uniform reversal is a climbing elastic band on which the columns of atoms along c are held in step. The atoms are otherwise free. A barrier is its top over the starting state. That top wasn't tested for a second unstable direction, so a lower way may lie beside it. The polarisation is half the charge that a reversal moves along c, by Berry phases. Those phases, and the images' and the reversed state's energies, are at (¼, ¼, ¼). The steepest slope is the field along c at which the band's own path would run downhill throughout. Nothing is relaxed in a field, so it only estimates the intrinsic coercive field. Real films switch by nuclei and moving walls, at lower fields. The free path holds no atoms, and its barrier depends on the cell's size. It was searched with PET-MAD, on which its way between the saddles rests. The other methods have only the saddle that is highest in the main one.", "known_errors": ["The checks against measurements give mean differences, for r²SCAN+rVV10 unless another method is named. Our marks were set beforehand. A value's is in brackets, and changes between compositions or stresses have to be within 50% of their size, with 80% going the right way.", "The polarisation, against the remanent one of AlScN, AlBN, AlYN, AlGdN, GaScN and ZnMgO films: 7% off on 15 values (mark 10%); the changes are 37% off; 6 of 6 go the right way. This met our marks.", "The steepest slope of a uniform reversal's energy against its polarisation, in stress-free cells, against alloy films' coercive fields: 4.0 times as large on 9 values (mark 50%). This missed our marks. In clamped AlScN it's 6 times. Films switch by nuclei and moving walls.", "That slope's relative changes, against those of coercive fields: the changes are 39% off; 12 of 14 go the right way. This met our marks.", "Barriers have no measured values. Other dopants weren't checked, nor the effects of vacancies.", "VASP's r²SCAN+rVV10 differs by 1% on 6 barriers (of 228 meV per formula unit on average).", "In undoped crystals, on 24 barriers (of 409 meV per formula unit on average), the differences from the RPA are 3% for r²SCAN+rVV10, 4% for r²SCAN, 8% for PBEsol, 4% for LDA and 2% for HSE06.", "The free path is searched twice, the second time harder, and the lower sound one is kept. ", "Our DFT code warns that the Berry phases' mesh is coarse, but 2×2×4 k-points changed 7 polarisations by 0.2% at most.", "Another quasi-random arrangement of the dopants changed 12 uniform barriers by 4% on average, and 19 meV per formula unit at most."], "starting_state": {"r²SCAN+rVV10": {"a_A": 3.185, "c_A": 5.097, "c_over_a": 1.6, "mean_u": 0.3825, "least_and_most_buckling_of_a_column_A": [0.43, 0.73], "volume_per_cation_site_A3": 22.39, "by_element": {"Al": {"coordination": 3.9, "bond_A": 1.889, "bader_charge_e": 2.5}, "Ta": {"coordination": 3.9, "bond_A": 1.942, "bader_charge_e": 2.5}, "Mg": {"coordination": 3.9, "bond_A": 2.033, "bader_charge_e": 1.69}, "N": {"coordination": 3.8, "bond_A": 1.925, "bader_charge_e": -2.29}}, "mean_stress_in_the_plane_GPa": -3.5}, "gap_eV": {"r²SCAN+rVV10": 1.86, "HSE06": 2.7}}, "uniform_reversal": {"by the layered hexagonal structure": {"motion": "Each buckled layer flattens, and buckles the other way.", "barrier_meV_per_formula_unit": {"r²SCAN+rVV10": 296.5, "r²SCAN": 304.5, "PBEsol": 264.3, "LDA": 261.0, "HSE06": 298.3}, "polarisation_uC_per_cm2": {"r²SCAN+rVV10": 127.8, "r²SCAN": 127.7, "PBEsol": 126.7, "LDA": 128.2}, "steepest_slope_as_a_field_there_and_back_MV_per_cm": {"r²SCAN+rVV10": [27.3, 25.6], "r²SCAN": [28.1, 26.5], "PBEsol": [24.4, 22.9], "LDA": [24.4, 22.9]}, "reversed_state's_energy_meV_per_formula_unit": {"r²SCAN+rVV10": -0.6, "r²SCAN": -0.5, "PBEsol": -0.4, "LDA": -0.6}, "r²SCAN+rVV10": {"anions'_mean_travel_against_the_cations_A": 1.198, "effective_charge_of_an_anion_over_that_travel_e": -2.98, "images": {"charge_switched_uC_per_cm2": [0.0, 7.1, 18.0, 34.8, 59.2, 90.7, 125.7, 162.5, 195.5, 221.4, 238.4, 248.8, 255.5], "energy_meV_per_formula_unit": [0.0, 14.7, 55.1, 117.2, 193.7, 265.8, 296.1, 262.9, 186.3, 106.8, 46.9, 11.5, -0.6], "largest_force_left_eV_per_A": 0.06}}, "top": {"r²SCAN+rVV10": {"a_A": 3.185, "c_A": 4.518, "c_over_a": 1.418, "mean_u": 0.4987, "least_and_most_buckling_of_a_column_A": [0.0, 0.01], "volume_per_cation_site_A3": 19.85, "by_element": {"Al": {"coordination": 3.6, "bond_A": 1.831, "bader_charge_e": 2.52}, "Ta": {"coordination": 4.0, "bond_A": 1.938, "bader_charge_e": 2.51}, "Mg": {"coordination": 3.7, "bond_A": 1.954, "bader_charge_e": 1.69}, "N": {"coordination": 3.6, "bond_A": 1.869, "bader_charge_e": -2.31}}, "mean_stress_in_the_plane_GPa": -33.4}, "gap_eV": {"r²SCAN+rVV10": 0.93, "HSE06": 1.59}}}}, "lowest_free_path_found": {"search": "PET-MAD relaxed 10 paths, towards 1 reversed state. The one that was kept, by its r²SCAN+rVV10 top, began as the route by the layered hexagonal structure, taken by single columns. It has 20 high summits in PET-MAD, of which r²SCAN+rVV10 refined 1.", "barrier_meV_per_formula_unit": {"r²SCAN+rVV10": 64.9, "r²SCAN": 61.6, "PBEsol": 61.7, "LDA": 64.4, "HSE06": 60.5}, "r²SCAN+rVV10": {"barrier_eV_per_cell": 3.12, "barrier_over_the_lowest_uniform_one": 0.22, "columns_at_the_top": {"under a fifth of the way": 13, "on their way": 2, "over four fifths of the way": 9}}, "top": {"r²SCAN+rVV10": {"a_A": 3.185, "c_A": 5.18, "c_over_a": 1.626, "mean_u": 0.4779, "least_and_most_buckling_of_a_column_A": [-0.72, 0.76], "volume_per_cation_site_A3": 22.76, "by_element": {"Al": {"coordination": 3.8, "bond_A": 1.882, "bader_charge_e": 2.5}, "Ta": {"coordination": 4.0, "bond_A": 1.95, "bader_charge_e": 2.51}, "Mg": {"coordination": 3.8, "bond_A": 2.032, "bader_charge_e": 1.69}, "N": {"coordination": 3.8, "bond_A": 1.919, "bader_charge_e": -2.3}}, "mean_stress_in_the_plane_GPa": -4.0}, "gap_eV": {"r²SCAN+rVV10": 2.08, "HSE06": 2.92}}}, "changes": {"from": "AlN with Mg on 25% of the cation sites and Ta on 12.5% of the cation sites, as a (0001) film at 0% biaxial strain", "the barrier to uniform reversal by the layered hexagonal structure, in meV per formula unit": {"r²SCAN+rVV10": 70.7, "r²SCAN": 69.4, "PBEsol": 68.5, "LDA": 71.1, "HSE06": 69.4, "methods_agree_on_the_sign": "yes"}, "the barrier on the lowest free path found, in meV per formula unit": {"r²SCAN+rVV10": 2.1, "r²SCAN": 1.6, "PBEsol": 2.2, "LDA": 2.3, "HSE06": 1.5, "methods_agree_on_the_sign": "too close to tell"}, "the polarisation that reverses by the layered hexagonal structure, in μC/cm²": {"r²SCAN+rVV10": 5.5, "r²SCAN": 5.3, "PBEsol": 5.7, "LDA": 6.1, "methods_agree_on_the_sign": "yes"}}, "r²SCAN+rVV10_structure_at_the_top_by_the_layered_hexagonal_structure": {"cell_A": [[9.556, 0.0, 0.0], [0.0, 11.034, 0.0], [0.0, 0.0, 9.036]], "fractional_positions": {"Al": "0.9969 0.0098 0.9542; 0.1656 0.2549 0.9692; 0.9877 0.0029 0.4912; 0.1642 0.2540 0.4734; 0.9951 0.1704 0.7187; 0.1551 0.4201 0.7121; 0.9973 0.6686 0.1803; 0.1664 0.9239 0.1874; 0.9943 0.5013 0.4606; 0.9928 0.6635 0.7619; 0.1635 0.9211 0.7534; 0.3362 0.1636 0.2152; 0.5079 0.4066 0.2235; 0.5073 0.2451 0.4622; 0.3375 0.4907 0.9712; 0.5055 0.7466 0.9627; 0.5016 0.9246 0.2370; 0.5071 0.9182 0.7041; 0.8317 0.2536 0.9584; 0.6640 0.1610 0.1957; 0.6720 0.0035 0.4711; 0.8256 0.2520 0.4859; 0.6722 0.1606 0.7451; 0.8399 0.4194 0.7263; 0.6667 0.4962 0.9506; 0.8307 0.9189 0.1953; 0.6731 0.4942 0.4911; 0.8311 0.7579 0.4842; 0.6775 0.6660 0.7193; 0.8313 0.9190 0.7463", "Ta": "0.9969 0.1641 0.2265; 0.1510 0.7576 0.4700; 0.3331 0.1634 0.7240; 0.3333 0.6641 0.2205; 0.3331 0.6641 0.7204; 0.6755 0.6618 0.2248", "Mg": "0.1648 0.4185 0.2290; 0.0021 0.4937 0.9847; 0.1687 0.7544 0.9709; 0.3417 0.9986 0.9773; 0.4999 0.2519 0.9774; 0.3300 0.0032 0.4616; 0.5064 0.4105 0.7175; 0.3373 0.4858 0.4699; 0.5089 0.7515 0.4780; 0.6602 0.9962 0.9699; 0.8379 0.4156 0.2156; 0.8272 0.7539 0.9604", "N": "0.9988 0.9935 0.2224; 0.1733 0.2439 0.2230; 0.9962 0.1679 0.4673; 0.1546 0.4143 0.4808; 0.9993 0.0055 0.7240; 0.1552 0.2534 0.7175; 0.9998 0.1733 0.9771; 0.1769 0.4134 0.9586; 0.0006 0.5156 0.2349; 0.1600 0.7578 0.2247; 0.9881 0.6690 0.4714; 0.1487 0.9249 0.4711; 0.9983 0.5082 0.7088; 0.1570 0.7546 0.7147; 0.0000 0.6674 0.9698; 0.1570 0.9265 0.9681; 0.3313 0.9996 0.2218; 0.4995 0.2415 0.2233; 0.3309 0.1797 0.4827; 0.5163 0.4086 0.4608; 0.3327 0.9890 0.7165; 0.5083 0.2363 0.7146; 0.3222 0.1702 0.9546; 0.5034 0.4237 0.9790; 0.3466 0.4970 0.2194; 0.5003 0.7562 0.2225; 0.3282 0.6673 0.4700; 0.5085 0.9225 0.4732; 0.3268 0.4972 0.7200; 0.5101 0.7465 0.7184; 0.3409 0.6597 0.9697; 0.4989 0.9009 0.9663; 0.6680 0.9984 0.2242; 0.8254 0.2426 0.2213; 0.6705 0.1654 0.4701; 0.8352 0.4133 0.4807; 0.6705 0.9989 0.7155; 0.8333 0.2500 0.7213; 0.6754 0.1687 0.9693; 0.8266 0.4133 0.9587; 0.6635 0.4966 0.2213; 0.8430 0.7560 0.2253; 0.6792 0.6598 0.4613; 0.8332 0.9183 0.4692; 0.6763 0.5059 0.7190; 0.8353 0.7542 0.7186; 0.6601 0.6590 0.9818; 0.8428 0.9248 0.9702"}}, "run_times": ["one route's r²SCAN+rVV10 relaxations and elastic bands in our DFT code, with starts and steps from PET-MAD (96 atoms): 674 s on 8 vCPUs (AMD EPYC).", "a search for paths with PET-MAD, and its r²SCAN+rVV10 saddles in our DFT code, 2 runs (96 atoms): 2,763 to 5,441 s each on 16 vCPUs (AMD EPYC).", "r²SCAN+rVV10 single points in our DFT code, with a search for lower electronic states and Bader charges (96 atoms): 898 s on 8 vCPUs (AMD EPYC).", "the phases, bands and saddle relaxed again in r²SCAN, in our DFT code, with steps from PET-MAD (96 atoms): 563 s on 8 vCPUs (Intel Xeon).", "r²SCAN single points in our DFT code, with a search for lower electronic states (96 atoms): 214 s on 8 vCPUs (AMD EPYC).", "the phases, bands and saddle relaxed again in PBEsol, in our DFT code, with steps from PET-MAD (96 atoms): 443 s on 8 vCPUs (AMD EPYC).", "PBEsol single points in our DFT code, with a search for lower electronic states (96 atoms): 348 s on 8 vCPUs (Intel Xeon).", "the phases, bands and saddle relaxed again in LDA, in our DFT code, with steps from PET-MAD (96 atoms): 712 s on 8 vCPUs (AMD EPYC).", "LDA single points in our DFT code, with a search for lower electronic states (96 atoms): 252 s on 8 vCPUs (AMD EPYC).", "HSE06 single points in our DFT code, with a search for lower electronic states (96 atoms): 59 s on one H100.", "r²SCAN+rVV10 single points in our DFT code, with a search for lower electronic states and Berry phases (96 atoms): 487 s on 8 vCPUs (Intel Xeon).", "r²SCAN single points in our DFT code, with a search for lower electronic states and Berry phases (96 atoms): 434 s on 8 vCPUs (AMD EPYC).", "PBEsol single points in our DFT code, with a search for lower electronic states and Berry phases (96 atoms): 201 s on 8 vCPUs (Intel Xeon).", "LDA single points in our DFT code, with a search for lower electronic states and Berry phases (96 atoms): 126 s on 8 vCPUs (AMD EPYC)."]}